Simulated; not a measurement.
{"formula": "CaAuSb", "space_group": "R3m", "property": "Mössbauer parameters", "of": {"nucleus": "121Sb"}, "method": {"name": "r²SCAN+rVV10", "program": "dft", "known_error": "In our tests its isomer shifts missed 16 measured ones by 0.5 mm/s on average, and its quadrupole couplings missed 83 measured ones of various elements, three of them Sb's, by 10% in the median."}, "notes": ["The parameters are for atoms at rest. Velocities are for the γ ray of 37.13 keV. The coupling is eQVzz, for the ground level's tabulated quadrupole moment Q of −543 mb (Stone, IAEA, INDC(NDS)-0833, 2021). A site's number counts its element's sites in the structure's order.", "The isomer shift is against InSb, from the density at the nucleus by a straight line that is fitted to the measured shifts of 16 sites. In our tests that line put InSb itself at +0.47 mm/s, and not at zero. How well it ranks similar crystals hasn't been tested.", "Spin–orbit coupling is left out, which can move the gradients at and beside Au and Sb. In our tests it moved some heavy elements' by next to nothing, and Bi's in Bi₂Se₃ by over half."], "values": {"sites": {"Sb1": {"isomer_shift_mm_per_s": 1.11, "quadrupole_coupling_mm_per_s": 2.57, "Vzz_1e21_V_per_m2": -5.87, "asymmetry": 0, "Vzz_axis": "along c"}, "Sb2": {"isomer_shift_mm_per_s": 0.8, "quadrupole_coupling_mm_per_s": 7.69, "Vzz_1e21_V_per_m2": -17.5, "asymmetry": 0, "Vzz_axis": "along c"}}, "mean_isomer_shift_mm_per_s": 0.95}, "structure": {"cell": {"a": 4.633, "c": 24.812}, "sites": [["Ca", "3a", 0, 0, 0], ["Ca", "3a", 0, 0, 0.1643], ["Au", "3a", 0, 0, 0.2827], ["Au", "3a", 0, 0, 0.7579], ["Sb", "3a", 0, 0, 0.409], ["Sb", "3a", 0, 0, 0.582]], "relaxed_in": "r²SCAN+rVV10", "starting_structure": "a calculated one from the Alexandria database"}, "ground_state": {"method": "r²SCAN+rVV10", "program": "dft", "energy_above_hull_meV_per_atom": 57, "magnetic_order": "none"}, "notes_on_the_results": {"notes": ["By Löwdin's projections, Sb1's valence shell holds 1.63 s and 4.01 p electrons, of which the p orbital along the axis of Vzz holds 1.39 electrons, and the two across it 1.31 each on average; Sb2's valence shell holds 1.66 s and 4.00 p electrons, of which the p orbital along the axis of Vzz holds 1.44 electrons, and the two across it 1.28 each on average. These counts move charge from anions to cations, so they compare only between sites with like neighbours, and to about 0.03 electron. In our tests an imbalance of under 0.2 electron followed the gradient poorly. In a few test crystals an s electron was worth about −19 mm/s of shift, and a p electron +1.", "The remaining notes are on the crystal's structure and ground state.", "The crystal lies 57 meV per atom above another structure of this formula, one from OQMD in space group P6_3mc.", "Another structure of this formula, a measured one (COD 1510062) in space group P6_3/mmc, lies 46 meV per atom below the crystal."]}, "run_times": {"this_property": ["r²SCAN+rVV10 single point with electric field gradients, 2 runs (6 atoms): 18 s (1,372 k-points) and 21 s (2,916 k-points) on 16 vCPUs (Intel Xeon).", "r²SCAN+rVV10 single point (6 atoms, 578 k-points): 45 s on 4 vCPUs (Intel Xeon).", "Together these used 13 vCPU-minutes."]}}